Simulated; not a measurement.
{"formula": "Al", "space_group": "Fm-3m", "property": "relaxed structure and ground state", "method": {"name": "revPBE", "program": "dft", "in_general": "The crystal is relaxed with density functional theory in a plane-wave PAW code, using revPBE, a GGA functional, with spin. DFT starts from a learned potential's guess (PET-MAD or PET-OMat) where that lies near the starting structure, and from the starting structure too where the guess goes far. A few collinear magnetic orders are tried wherever a moment survives, and the relaxation keeps the starting symmetry unless such an order lowers it. All this is at 0 K, for perfectly ordered crystals, without zero-point energy, spin–orbit coupling, a Hubbard U or long-range dispersion forces."}, "values": {"volume_Å3_per_atom": 16.73, "density_g_per_cm3": 2.68, "formation_energy_eV_per_atom": 0.0, "band_gap_eV": 0.0, "magnetic_order": "none"}, "structure": {"cell": {"a": 4.06}, "sites": [["Al", "4a", 0, 0, 0]], "relaxed_in": "revPBE", "starting_structure": "a measured one from the Crystallography Open Database", "before_relaxation": {"space_group": "Fm-3m", "cell": {"a": 4.05}, "sites": [["Al", "4a", 0, 0, 0]]}}, "measured": ["Measured at 298 K: a = 4.050 Å (Straumanis, Journal of Applied Physics, 1949; COD 9012002). The relaxed volume is 0.7% larger."], "notes_on_the_results": {"notes": ["Relaxed Al: space group Fm-3m, 1 atom in the primitive cell, 16.73 Å³ per atom, 2.68 g/cm³", "Neighbours: Al has 12 Al at 2.87 Å [cuboctahedron].", "Formation energy: 0.000 eV per atom, from fcc Al (space group Fm-3m).", "Magnetism: no moments survive from a start with parallel spins.", "Band gap (revPBE): none, so it is a metal. The density of states at the Fermi level, averaged over about 0.1 eV, is 0.41 per eV per atom."]}, "run_times": {"this_calculation": ["revPBE single point (1 atom, 8×8×8 k-mesh, spin-polarised): 1 s on 4 vCPUs (AMD EPYC).", "revPBE relaxation, 3 runs (1 atom, 4 steps): from 1 s (17×17×17 k-mesh) to 2 s (23×23×23 k-mesh) on 4 vCPUs (AMD EPYC), summing to 5 s.", "revPBE single point with band energies (1 atom, 14×14×14 k-mesh, bands at 376 k-points): 1 s on 4 vCPUs (AMD EPYC).", "Together these used 28 vCPU-seconds."]}}